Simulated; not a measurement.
{"formula": "SrRhIrP2", "space_group": "P3_221", "property": "effective masses", "method": {"name": "r²SCAN without spin–orbit coupling or phonons, as the bare bands' conductivity masses, averaged over each edge's carriers at 300 K", "program": "The DFT code and BoltzTraP2 26.3.1", "known_error": "We have no test on the edges of a gap that may lie between d levels, whose masses depend strongly on the functional."}, "notes": ["A carrier's mass is the harmonic mean over directions.", "The distance to the next band is the least at one k-point, among the states within 0.1 eV of the edge.", "Spin–orbit coupling on its heavy atoms can change the masses markedly.", "Coordinates of k are in the reciprocal axes of the conventional cell."], "caution": "Some of these results are doubtful; see the notes after them.", "structure": {"cell": {"a": 6.729, "c": 7.075}, "sites": [["Sr", "3a", 0.4013, 0, "2/3"], ["Rh", "3a", 0.8716, 0, "2/3"], ["Ir", "3b", 0.4855, 0, "1/6"], ["P", "6c", 0.1216, 0.7831, 0.0404]], "relaxed_in": "r²SCAN", "starting_structure": "a calculated one, made by putting other elements into a structure from the Materials Project or the Crystallography Open Database and relaxing it with the learned potential PET-OMat"}, "values": {"electron_mass_mₑ": 1.4, "electron_masses_by_direction_mₑ": {"in the ab plane": 1.7, "along c": 1.1}, "electron_density_of_states_mass_mₑ": 3.0, "effective_density_of_conduction_states_at_300_K_per_cm3": 1.3e+20, "conduction_bottom_at": "Γ", "distance_to_the_next_conduction_band_eV": 0.01, "hole_mass_mₑ": 0.85, "hole_masses_by_direction_mₑ": {"in the ab plane": 1.2, "along c": 0.52}, "hole_density_of_states_mass_mₑ": 2.8, "effective_density_of_valence_states_at_300_K_per_cm3": 1.1e+20, "valence_top_at": "near k = (0.22, 0, 0.11)", "distance_to_the_next_valence_band_eV": 0.18}, "ground_state": {"method": "r²SCAN", "program": "dft", "energy_above_hull_meV_per_atom": 0, "magnetic_order": "none"}, "notes_on_the_results": {"notes": ["HSE06 puts the conduction bottom near k = (0.22, 0, 0.11), so the electrons' masses may differ from these.", "The remaining notes are on the crystal's structure and ground state.", "In r²SCAN, a gap as narrow as this crystal's is often half the real one, or less."]}, "run_times": {"this_property": ["r²SCAN single point with band energies, 2 runs (15 atoms, 5×5×5 k-mesh): 18 s (bands at 2 k-points) and 24 s (bands at 27 k-points) on 4 vCPUs (AMD EPYC).", "r²SCAN single point with band energies, 5 runs (15 atoms, 5×5×5 k-mesh): from 19 s (bands at 246 k-points) to 36 s (bands at 320 k-points) on 16 vCPUs (AMD EPYC), summing to 2.3 min.", "BoltzTraP2, band interpolation and Boltzmann transport (15 atoms, 6 bands, 672 irreducible k-points): 20 s on 4 vCPUs (AMD EPYC).", "Together these used 41 vCPU-minutes."]}}